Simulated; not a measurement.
{"formula": "KMoSbO5", "space_group": "P2_1/c", "property": "phonon spectrum", "method": {"name": "harmonic phonons by finite displacements in r²SCAN", "program": "The DFT code for the forces and phonopy 4.13 for the interpolation, with our own scripts for the force constants and sums", "known_error": "In our tests of r²SCAN on insulators without moments, the highest optical frequency at Γ, without any longitudinal shift, was typically 1.3% from the measured one (91 crystals) and the entropy at 298 K 1.2% (62), with nine in ten within about 6 and 4%, but one soft polar mode was 30% too low."}, "notes": ["The force constants are from frozen waves at 8 distinct wavevectors, on a superlattice that is at least 11 Å across.", "The LO–TO splitting is from Born charges and ε∞ found by perturbation theory with r²SCAN.", "The optical frequencies at Γ are without the shift of the longitudinal modes.", "The sums over the modes are given whether or not the crystal survives to each temperature, and leave out anharmonicity and thermal expansion.", "An instability between the calculated wavevectors could be missed, as could a weak one to a uniform strain.", "The Debye temperature is that of a Debye spectrum with the same mean frequency, and can lie far from the usual one, which rests on the sound waves.", "The dispersion's lines are in the reciprocal axes of the conventional cell, and run from Γ up to the wave that doubles the primitive cell. A point with * is interpolated, which is least sure for the lowest branches, and can make a real mode imaginary. At ζ = 0 the longitudinal modes have their shift for that direction. Only the lowest and the highest modes are listed, and … stands for the rest.", "Wavevectors q are in the reciprocal axes of the conventional cell.", "The values leave out spin–orbit coupling.", "The remaining notes are on the crystal's structure and ground state.", "In a wide-gap oxide of Ti, V, Nb, Ta, Mo or W, the gap in r²SCAN is typically 0 to 15% below the measured edge of absorption, by our tests."], "values": {"has_imaginary_modes": false, "highest_frequency_cm-1": 962, "optical_frequencies_at_gamma_cm-1": [43, 53, 56, 59, 62, 64, 66, 78, 79, 80, 82, 88, 89, 90, 94, 98, 99, 105, 105, 113, 114, 116, 119, 126, 128, 134, 134, 136, 143, 143, 146, 154, 154, 155, 158, 162, 168, 172, 183, 184, 193, 194, 211, 212, 217, 218, 219, 268, 280, 291, 292, 294, 298, 313, 313, 315, 320, 325, 327, 333, 339, 339, 339, 342, 347, 361, 363, 374, 383, 466, 466, 499, 508, 598, 598, 685, 686, 724, 733, 788, 807, 823, 824, 839, 858, 891, 897, 897, 902, 942, 942, 946, 947], "highest_longitudinal_frequency_at_gamma_cm-1": 962, "frequencies_at_zone_boundary_cm-1": {"q = (0, 1/2, 0)": [25, 25, 34, 34, 47, 47, 62, 62, 69, 69, 75, 75, 81, 81, 87, 87, 94, 94, 104, 104, 107, 107, 114, 114, 123, 123, 132, 132, 135, 135, 143, 143, 154, 154, 154, 154, 163, 163, 166, 166, 172, 172, 192, 192, 197, 197, 213, 213, 219, 219, 275, 275, 291, 291, 307, 307, 308, 308, 318, 318, 330, 330, 339, 339, 341, 341, 360, 360, 365, 365, 374, 374, 466, 466, 504, 504, 598, 598, 696, 696, 755, 755, 822, 822, 823, 823, 850, 850, 892, 892, 906, 906, 943, 943, 946, 946], "q = (1/2, 0, 0)": [34, 37, 41, 50, 52, 61, 62, 62, 63, 69, 74, 74, 77, 84, 87, 90, 93, 95, 97, 99, 106, 106, 108, 113, 115, 117, 123, 125, 126, 126, 133, 135, 140, 149, 151, 152, 167, 168, 169, 173, 177, 186, 188, 191, 192, 209, 212, 216, 224, 233, 277, 278, 293, 294, 302, 303, 308, 310, 315, 318, 328, 330, 334, 337, 337, 339, 346, 352, 352, 361, 376, 384, 466, 466, 502, 529, 598, 598, 685, 686, 729, 742, 781, 806, 817, 833, 859, 869, 894, 895, 899, 911, 941, 943, 948, 962], "q = (1/2, 1/2, 0)": [35, 35, 42, 42, 46, 46, 56, 56, 68, 68, 74, 74, 84, 84, 92, 92, 95, 95, 100, 100, 109, 109, 116, 116, 118, 118, 128, 128, 138, 138, 140, 140, 147, 147, 151, 151, 160, 160, 170, 170, 175, 175, 190, 190, 197, 197, 211, 211, 220, 220, 279, 279, 294, 294, 306, 306, 309, 309, 318, 318, 324, 324, 337, 337, 341, 341, 349, 349, 366, 366, 378, 378, 466, 466, 515, 515, 598, 598, 698, 698, 754, 754, 768, 768, 826, 826, 863, 863, 892, 892, 909, 909, 942, 942, 953, 953], "q = (1/2, 0, 1/2)": [43, 43, 46, 46, 50, 50, 61, 61, 70, 70, 79, 79, 84, 84, 88, 88, 97, 97, 103, 103, 107, 107, 114, 114, 121, 121, 123, 123, 130, 130, 141, 141, 143, 143, 150, 150, 160, 160, 167, 167, 175, 175, 177, 177, 204, 204, 218, 218, 254, 254, 261, 261, 296, 296, 299, 299, 302, 302, 311, 311, 321, 321, 328, 328, 340, 340, 350, 350, 352, 352, 375, 375, 488, 488, 493, 493, 652, 652, 679, 679, 722, 722, 787, 787, 818, 818, 842, 842, 905, 905, 929, 929, 944, 944, 945, 945], "q = (0, 1/2, 1/2)": [46, 46, 48, 48, 57, 57, 57, 57, 66, 66, 71, 71, 84, 84, 93, 93, 100, 100, 106, 106, 112, 112, 114, 114, 122, 122, 124, 124, 129, 129, 138, 138, 151, 151, 154, 154, 159, 159, 161, 161, 176, 176, 185, 185, 200, 200, 204, 204, 254, 254, 257, 257, 294, 294, 298, 298, 312, 312, 313, 313, 317, 317, 329, 329, 342, 342, 350, 350, 362, 362, 366, 366, 490, 490, 490, 490, 660, 660, 660, 660, 752, 752, 764, 764, 827, 827, 837, 837, 905, 905, 927, 927, 942, 942, 948, 948], "q = (0, 0, 1/2)": [46, 46, 52, 52, 55, 55, 62, 62, 65, 65, 74, 74, 87, 87, 91, 91, 97, 97, 98, 98, 101, 101, 114, 114, 116, 116, 128, 128, 130, 130, 139, 139, 145, 145, 148, 148, 164, 164, 169, 169, 170, 170, 182, 182, 205, 205, 218, 218, 252, 252, 260, 260, 289, 289, 298, 298, 309, 309, 314, 314, 318, 318, 327, 327, 343, 343, 347, 347, 352, 352, 375, 375, 488, 488, 492, 492, 652, 652, 677, 677, 722, 722, 792, 792, 816, 816, 841, 841, 904, 904, 928, 928, 942, 942, 948, 948], "q = (1/2, 1/2, 1/2)": [46, 46, 47, 47, 53, 53, 61, 61, 67, 67, 75, 75, 81, 81, 93, 93, 100, 100, 102, 102, 112, 112, 112, 112, 121, 121, 131, 131, 137, 137, 139, 139, 145, 145, 146, 146, 163, 163, 167, 167, 174, 174, 181, 181, 196, 196, 205, 205, 255, 255, 259, 259, 297, 297, 301, 301, 306, 306, 309, 309, 324, 324, 325, 325, 344, 344, 344, 344, 361, 361, 370, 370, 489, 489, 491, 491, 660, 660, 662, 662, 756, 756, 756, 756, 825, 825, 841, 841, 906, 906, 928, 928, 944, 944, 945, 945]}, "dispersion_cm-1": {"(ζ, 0, 0)": {"ζ = 0": [0, 0, 0, 43, 53, 56, 59, 63, 64, 66, 79, 79, 80, 82, 88, 90, 90, "…", 910, 942, 942, 947, 962], "ζ = 1/4*": [20, 22, 37, 48, 54, 54, 59, 60, 63, 71, 75, 78, 80, 80, 89, 89, "…", 911, 941, 943, 947, 962], "ζ = 1/2": [34, 37, 41, 50, 53, 61, 62, 62, 63, 69, 74, 74, 77, 84, 87, "…", 911, 941, 943, 948, 962]}, "(0, ζ, 0)": {"ζ = 0": [0, 0, 0, 43, 53, 56, 59, 63, 64, 66, 78, 79, 82, 88, 88, 89, 90, "…", 907, 942, 944, 946, 947], "ζ = 1/4*": [13, 19, 21, 39, 49, 57, 61, 63, 66, 66, 75, 77, 83, 83, 85, "…", 907, 942, 944, 946, 946], "ζ = 1/2": [25, 25, 34, 34, 47, 47, 62, 62, 69, 69, 75, 75, 81, 81, 87, 87, 94, 94, 104, 104, 107, 107, 114, 114, 123, 123, 132, 132, 135, 135, "…", 850, 850, 892, 892, 906, 906, 943, 943, 946, 946]}, "(0, 0, ζ)": {"ζ = 0": [0, 0, 0, 43, 53, 56, 59, 63, 64, 70, 79, 79, 80, 82, 88, 89, 90, 94, "…", 928, 942, 942, 947, 952], "ζ = 1/4*": [27, 28, 44, 50, 50, 55, 59, 65, 70, 71, 72, 77, 79, 85, 88, "…", 931, 941, 945, 945, 950], "ζ = 1/2": [46, 46, 51, 51, 55, 55, 62, 62, 65, 65, 74, 74, 87, 87, 91, 91, 97, 97, 98, 98, 101, 101, 114, 114, 116, 116, 127, 127, 130, 130, "…", 841, 841, 904, 904, 928, 928, 942, 942, 948, 948]}}, "density_of_states": {"bin_width_cm-1": 50, "percent_of_modes": [4, 16, 16, 11, 5, 5, 13, 5, 0, 3, 1, 0, 1, 2, 2, 2, 4, 2, 7, 0]}, "mean_frequency_cm-1": 330, "mean_frequency_by_element_cm-1": {"K": 127, "Mo": 289, "Sb": 155, "O": 414}, "debye_temperature_of_the_mean_frequency_K": 633, "widest_gap_cm-1": 80, "branch_groups": [{"branches": 52, "range_cm-1": [0, 280], "kinetic_energy_percent": {"O": 41, "K": 23, "Sb": 21, "Mo": 15}}, {"branches": 20, "range_cm-1": [289, 385], "kinetic_energy_percent": {"O": 89}}, {"branches": 4, "range_cm-1": [465, 533], "kinetic_energy_percent": {"O": 85, "Sb": 15}}, {"branches": 12, "range_cm-1": [598, 875], "kinetic_energy_percent": {"O": 86, "Mo": 12}}, {"branches": 8, "range_cm-1": [891, 962], "kinetic_energy_percent": {"O": 87, "Mo": 13}}], "zero_point_energy_meV_per_atom": 61.4, "vibrational_free_energy_meV_per_atom": {"50 K": 61, "100 K": 58, "200 K": 43, "298 K": 20, "600 K": -87, "1000 K": -285}, "vibrational_entropy_J_per_K_mol_atoms": {"50 K": 3.3, "100 K": 9.1, "200 K": 18.8, "298 K": 26.1, "600 K": 41.1, "1000 K": 53.2}, "isochoric_heat_capacity_J_per_K_mol_atoms": {"50 K": 5.7, "100 K": 11.2, "200 K": 16.7, "298 K": 19.5, "600 K": 23.0, "1000 K": 24.2}, "isochoric_specific_heat_at_298_K_J_per_g_K": 0.464, "mean_on_site_force_constant_N_per_m": {"K": 42, "Mo": 966, "Sb": 290, "O": 238}, "rms_displacement_along_one_axis_at_298_K_Å": {"K": 0.144, "Mo": 0.108, "Sb": 0.106, "O": 0.148}, "rms_displacement_along_one_axis_at_0_K_Å": {"K": 0.063, "Mo": 0.04, "Sb": 0.038, "O": 0.07}, "rms_displacement_by_axis_at_298_K_Å": {"K": {"a": 0.128, "b": 0.146, "c": 0.153}, "Mo": {"a": 0.098, "b": 0.108, "c": 0.119}, "Sb": {"a": 0.105, "b": 0.111, "c": 0.101}, "O": {"a": 0.144, "b": 0.147, "c": 0.153}}}, "structure": {"cell": {"a": 9.209, "b": 11.311, "c": 5.721, "beta": 107.58}, "sites": [["K", "4e", 0.1108, 0.1463, 0.0437], ["Mo", "4e", 0.2128, 0.5885, 0.0679], ["Sb", "4e", 0.4655, 0.1645, 0.7849], ["O", "4e", 0.0592, 0.6507, 0.14], ["O", "4e", 0.1643, 0.5685, 0.7532], ["O", "4e", 0.2622, 0.0537, 0.7179], ["O", "4e", 0.3577, 0.2385, 0.4668], ["O", "4e", 0.3796, 0.6805, 0.1668]], "relaxed_in": "r²SCAN", "starting_structure": "a calculated one from the Materials Project"}, "ground_state": {"method": "r²SCAN", "program": "dft", "energy_above_hull_meV_per_atom": 0, "magnetic_order": "none"}, "notes_on_the_results": {"notes": ["The zone's boundary is listed only where a wave doubles the cell. The softest mode there has 35% of its kinetic energy on Sb, 29% on O, 23% on Mo and 13% on K. O moves furthest."]}, "run_times": {"this_property": ["r²SCAN single point (32 atoms, 24 k-points): 51 s on 4 vCPUs (Intel Xeon).", "r²SCAN single point, 218 runs: from 8 s (32 atoms, 24 k-points) to 64 s (64 atoms, 12 k-points) on 16 vCPUs, summing to 1.7 h.", "r²SCAN DFPT permittivity and Born charges with their ground state (32 atoms, 24 k-points, further k-points of its own for the field's response): 42 s on 16 vCPUs (Intel Xeon).", "phonopy, phonon spectrum and thermal properties from given force constants (32 atoms): 18 s on 4 vCPUs (Intel Xeon).", "phonopy, phonon density of states from given force constants (32 atoms): 3 s on 4 vCPUs (Intel Xeon).", "phonopy, phonon dispersion from given force constants (32 atoms): 2 s on 4 vCPUs (Intel Xeon).", "Together these used 28 vCPU-hours."]}}